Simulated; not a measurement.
{"formula": "Al2GeCl8", "space_group": "C2/m", "property": "relaxed structure and formation energy", "method": {"name": "r²SCAN+rVV10", "program": "dft", "known_error": "On crystals of molecules or chains in our tests, it missed measured formation enthalpies by 0.07 eV per atom and volumes by 3% on average. Its competing phases and elements may have used any of our builds. Put on one zero, their energies agreed within 0.13 meV per atom in nine of ten, but about one magnetic run in fifty ended in another state."}, "notes": ["The hull is built from a list of measured and predicted phases of these elements, in the same method. Most of those were relaxed by a learned potential and then loosely by DFT, which in a few left the potential's cell as it was.", "A label such as Cl1 counts that element's sites, in the structure's order.", "The formation energy is relative to fcc Al, diamond Ge and Cl₂ molecules.", "Our list of phases has no other structure of this formula, so none was compared.", "The gap of a halide in r²SCAN+rVV10 is typically 25 to 35% too narrow, by our tests."], "caution": "Some of these results are doubtful; see the notes after them.", "structure": {"cell": {"a": 12.775, "b": 7.623, "c": 6.117, "beta": 96.39}, "sites": [["Al", "4i", 0.1859, 0, 0.6377], ["Ge", "2a", 0, 0, 0], ["Cl", "4i", 0.1766, 0, 0.2816], ["Cl", "4i", 0.3459, 0, 0.7596], ["Cl", "8j", 0.0981, 0.2209, 0.7489]], "relaxed_in": "r²SCAN+rVV10", "before_relaxation": {"source": "a calculated one from the Open Quantum Materials Database", "space_group": "C2/m", "cell": {"a": 12.381, "b": 9.012, "c": 6.15, "beta": 97.53}, "sites": [["Al", "4i", 0.197, 0, 0.6519], ["Ge", "2a", 0, 0, 0], ["Cl", "4i", 0.1842, 0, 0.2948], ["Cl", "4i", 0.363, 0, 0.7801], ["Cl", "8j", 0.1061, 0.1884, 0.7611]]}}, "values": {"formation_energy_eV_per_atom": -1.566, "energy_above_hull_meV_per_atom": 46, "cohesive_energy_eV_per_atom": 3.57, "band_gap_eV": 4.0, "gap_is_direct": false, "least_direct_gap_eV": 4.26, "density_g_per_cm3": 2.3, "volume_Å3_per_atom": 26.91, "magnetic_order": "none", "dimensions_of_bonding": 1, "is_polar": false, "nearest_neighbours_Å": {"Al–Cl": 2.1, "Ge–Cl": 2.68}, "neighbours": {"Al": "4 Cl (1 at 2.10 and 3 at 2.17 Å) [AlCl₄ tetrahedron, angles 102 to 114°]", "Ge": "6 Cl at 2.68 Å [GeCl₆ octahedron, angles 78 to 102°]", "Cl1": "1 Al at 2.17 Å and 1 Ge at 2.68 Å (Al–Cl–Ge 126°)", "Cl2": "1 Al at 2.10 Å", "Cl3": "1 Al at 2.17 Å and 1 Ge at 2.68 Å (Al–Cl–Ge 89°)"}, "shortest_distances_of_other_pairs_Å": {"Al–Ge": 3.42}, "lowest_mixture_of_other_formulas": [{"formula": "AlCl3", "space_group": "C2/m", "share_of_atoms": 0.727, "formation_energy_eV_per_atom": -1.856, "structure_is_from": "the Materials Project"}, {"formula": "GeCl4", "space_group": "P2_1/c", "share_of_atoms": 0.227, "formation_energy_eV_per_atom": -1.155, "structure_is_from": "the Materials Project"}, {"formula": "Ge", "share_of_atoms": 0.045}], "energy_above_that_mixture_meV_per_atom": 46}, "notes_on_the_results": {"notes": ["DFT reaches this structure both by itself and after a learned potential has taken the relaxation's first steps. No distortion of lower symmetry was looked for, except any that an order of spins or orbitals brings, so the crystal may be unstable against one.", "The crystal's relaxation moved far from the starting structure.", "Through its 4 Cl, Al shares an edge with 1 Ge, and a corner with 1 Ge. Through its 6 Cl, Ge shares edges with 2 Al, and corners with 2 Al.", "The strongest bonds, judged by their lengths, form chains, and the shortest contact between those is Cl–Cl at 3.60 Å.", "No moments survive from a start with parallel spins.", "The band gap is indirect, from a point near k = (0.86, 0, −0.21) to the zone-boundary point k = (0, 0, 0.5). The least direct gap lies at the zone-boundary point k = (0, 0, 0.5). Here k is in the reciprocal axes of the conventional cell."]}, "run_times": {"relaxation_and_ground_state": ["The learned potential PET-MAD, first guess at the structure, which DFT may not use (11 atoms): 11 s on 4 vCPUs (AMD EPYC).", "r²SCAN+rVV10 single point, 2 runs (11 atoms, 30 k-points, spin-polarised): 15 to 27 s each on 4 vCPUs (Intel Xeon).", "r²SCAN+rVV10 relaxation, 3 runs (11 atoms): from 7 s (24 k-points, 6 steps) to 12 s (30 k-points, 8 steps) on 16 vCPUs (Intel Xeon), summing to 26 s.", "r²SCAN+rVV10 relaxation (11 atoms, 24 k-points, 6 steps): 15 s on 4 vCPUs (Intel Xeon).", "r²SCAN+rVV10 single point with band energies (11 atoms, 30 k-points, bands at 79 k-points): 7 s on 16 vCPUs (Intel Xeon).", "r²SCAN+rVV10 single point with band energies, 2 runs (11 atoms, 30 k-points): 16 s (bands at 33 k-points) and 18 s (bands at 15 k-points) on 4 vCPUs (Intel Xeon).", "Together these used 16 vCPU-minutes."]}}